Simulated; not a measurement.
{"formula": "Ru2ZrIn", "space_group": "P4/mmm", "property": "Mössbauer parameters", "of": {"nucleus": "99Ru"}, "method": {"name": "r²SCAN", "program": "dft", "known_error": "In our tests its isomer shifts missed 11 measured ones by 0.06 mm/s on average, of a range of 1.9."}, "notes": ["The parameters are for atoms at rest. Velocities are for the γ ray of 89.4 keV. The coupling is eQVzz, for the excited level's tabulated quadrupole moment Q of +231 mb (Stone, IAEA, INDC(NDS)-0833, 2021).", "The isomer shift is against Ru metal, from the density at the nucleus by a straight line that is fitted to the measured shifts of 11 sites. Four of those are complex ions, which we calculated in salts of our own choice. We haven't compared this nucleus's calculated couplings with measured ones.", "Spin–orbit coupling is left out, which can move the gradients at and beside In. In our tests it moved some heavy elements' by next to nothing, and Bi's in Bi₂Se₃ by over half."], "values": {"sites": {"Ru": {"isomer_shift_mm_per_s": -0.45, "quadrupole_coupling_mm_per_s": -0.45, "Vzz_1e21_V_per_m2": -5.87, "asymmetry": 0.05, "Vzz_axis": "at right angles to c"}}}, "structure": {"cell": {"a": 4.498, "c": 3.298}, "sites": [["Ru", "2e", 0, 0.5, 0.5], ["Zr", "1a", 0, 0, 0], ["In", "1c", 0.5, 0.5, 0]], "relaxed_in": "r²SCAN", "starting_structure": "a calculated one from the Alexandria database"}, "ground_state": {"method": "r²SCAN", "program": "dft", "energy_above_hull_meV_per_atom": 17, "magnetic_order": "none"}, "notes_on_the_results": {"notes": ["By Löwdin's projections, Ru's d orbitals hold 7.53 electrons, and dxy + dx²−y² − (dxz + dyz)/2 − dz² is −0.06, with z along the axis of Vzz. These counts move charge from anions to cations, so they compare only between sites with like neighbours, and to about 0.03 electron. A positive imbalance makes Vzz more positive, but uneven p orbitals, which aren't counted, often outweigh it."]}, "run_times": {"this_property": ["r²SCAN single point with electric field gradients (4 atoms, 14,904 k-points): 39 s on 16 vCPUs (Intel Xeon).", "r²SCAN single point with electric field gradients (4 atoms, 5,508 k-points): 33 s on 4 vCPUs (Intel Xeon).", "r²SCAN single point (4 atoms, 3,146 k-points): 31 s on 4 vCPUs (Intel Xeon).", "Together these used 15 vCPU-minutes."]}}